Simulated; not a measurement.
{"material": "amorphous Zr₀.₆Hf₀.₄O₂ on Si", "family": "amorphous insulators on silicon, germanium and other cubic channels", "design": {"channel": "Si", "host": "Zr", "guest": "Hf", "share": 0.4, "nitrogen": 0}, "what": "one cell of amorphous Zr₀.₆Hf₀.₄O₂", "formula": "Hf13Zr20O66", "method": "Quenched from the melt with the learned potential PET-MAD, which also gave the vibrations, and relaxed with its cell in r²SCAN (our DFT code). The gap with vibrations is from one snapshot, so its difference from the gap at rest is noisy. A gap is at Γ. It passes over one filled level for every 20 anions, and up to as many empty ones that are spread over fewer than ten atoms. The optical permittivity is from r²SCAN in VASP.", "check_against_measurements": {"summary": "This method failed its check, against internal photoemission from one group on 12 channels and photoemission from seven groups on silicon. Between channels, a change in the insulator's conduction edge over the channel's valence edge was 0.68 eV off (root mean square), where 0.5 was allowed and predicting no change gives 0.70. A change of insulator was 0.69 eV off for electrons, against 0.64, and 0.87 for holes, against 0.92. Without silica, both were about twice as far off as predicting no change. Against internal photoemission, the conduction edges of insulators other than silica lay 0.5 eV too low on silicon, on average, and 0.5 eV too high on germanium. Barriers for holes were 0.7 eV too high on average, and Al₂O₃'s and HfO₂'s on silicon 0.9 to 2.3 eV too high. Nine of the alloy channels weren't compared, SiGe among them. The channel's gap, which the barrier for electrons subtracts, is unchecked, as are the density, the permittivity and the bonds.", "properties": {}}, "caveats": ["By our own rule, a cell is partly crystallised if its cations' strongest Bragg peak is over half a perfect crystal's. Glassy ones have 0.15 to 0.4 of it, and some lie between.", "The hybrid's gaps of these glasses can miss those of real films by about 2 eV either way. Silica's is 9.9 eV against a measured 8.9 (Afanas'ev and Stesmans, 2000)."], "quench_ps": 13.8, "partly_crystallised": false, "density_g_cm3": 6.36, "optical_permittivity_zz": 4.18, "gap_ev": {"r2scan": 4.328, "hse06": 5.402, "dielectric_dependent_pbe0": 6.066, "dielectric_dependent_pbe0_with_vibrations": 5.687}, "cations": {"Hf": {"anions_around": 6.231, "median_bond_angstrom": 2.1}, "Zr": {"anions_around": 6.55, "median_bond_angstrom": 2.137}}, "largest_force_left_ev_angstrom": 0.054, "structure_from_learned_potential": {"lattice_angstrom": [[11.103, 0.0, 0.0], [0.0, 11.103, 0.0], [0.0, 0.0, 11.103]], "sites_fractional": [["Hf", 0.962, 0.095, 0.7679], ["O", 0.0184, 0.4545, 0.2551], ["O", 0.5434, 0.3906, 0.1133], ["O", 0.5599, 0.5098, 0.8925], ["Hf", 0.9604, 0.8514, 0.3235], ["Zr", 0.8246, 0.3556, 0.96], ["Zr", 0.5362, 0.7455, 0.356], ["Zr", 0.1437, 0.2624, 0.5501], ["O", 0.5536, 0.1276, 0.2244], ["O", 0.5288, 0.3997, 0.3467], ["O", 0.4973, 0.7763, 0.8788], ["Zr", 0.0425, 0.7418, 0.6552], ["O", 0.5793, 0.9018, 0.2766], ["O", 0.7875, 0.4411, 0.7928], ["O", 0.9125, 0.7209, 0.2156], ["Zr", 0.9087, 0.4128, 0.6534], ["Zr", 0.2494, 0.8029, 0.4387], ["O", 0.0033, 0.4048, 0.4843], ["Hf", 0.4233, 0.9994, 0.2861], ["O", 0.3772, 0.6043, 0.0151], ["O", 0.2695, 0.8855, 0.8259], ["O", 0.7715, 0.4158, 0.3281], ["O", 0.681, 0.8835, 0.7445], ["O", 0.2963, 0.1753, 0.6135], ["O", 0.0856, 0.3516, 0.7103], ["Hf", 0.1323, 0.5208, 0.3929], ["O", 0.831, 0.2605, 0.1361], ["O", 0.0581, 0.2399, 0.1539], ["Zr", 0.7755, 0.8581, 0.5638], ["Hf", 0.6322, 0.4622, 0.4733], ["Hf", 0.5139, 0.8434, 0.6997], ["O", 0.8008, 0.1826, 0.3895], ["O", 0.1466, 0.6958, 0.3174], ["O", 0.2374, 0.7918, 0.0277], ["Hf", 0.9327, 0.6305, 0.0655], ["Hf", 0.6589, 0.4928, 0.2099], ["O", 0.9342, 0.2161, 0.9163], ["Zr", 0.6065, 0.3618, 0.772], ["O", 0.1741, 0.6442, 0.5383], ["O", 0.5809, 0.2269, 0.6315], ["Hf", 0.1179, 0.4947, 0.8241], ["O", 0.1308, 0.0672, 0.8445], ["O", 0.3977, 0.1722, 0.3857], ["O", 0.623, 0.0509, 0.4821], ["O", 0.7468, 0.7141, 0.96], ["Zr", 0.9202, 0.3034, 0.2975], ["Zr", 0.901, 0.0955, 0.0634], ["O", 0.3941, 0.6658, 0.4454], ["O", 0.3626, 0.808, 0.2638], ["O", 0.4447, 0.3122, 0.8367], ["O", 0.6581, 0.6112, 0.3804], ["O", 0.089, 0.2102, 0.3807], ["Zr", 0.1488, 0.4001, 0.1221], ["O", 0.1819, 0.8721, 0.5947], ["O", 0.2162, 0.4094, 0.9528], ["Zr", 0.7473, 0.169, 0.5598], ["Hf", 0.5799, 0.6588, 0.9859], ["O", 0.8793, 0.2314, 0.6788], ["O", 0.7507, 0.0146, 0.1131], ["O", 0.8357, 0.0176, 0.6267], ["O", 0.9558, 0.7915, 0.4946], ["O", 0.2516, 0.4949, 0.2511], ["O", 0.9822, 0.4718, 0.9532], ["O", 0.2996, 0.5286, 0.7741], ["O", 0.2503, 0.4219, 0.5011], ["O", 0.1388, 0.6848, 0.8208], ["Zr", 0.8291, 0.8318, 0.849], ["O", 0.2937, 0.0663, 0.188], ["Hf", 0.4599, 0.1151, 0.5476], ["Hf", 0.2295, 0.0156, 0.6977], ["O", 0.0805, 0.1048, 0.6223], ["Zr", 0.7192, 0.0371, 0.2834], ["O", 0.0093, 0.8889, 0.7668], ["Zr", 0.3489, 0.5545, 0.5975], ["O", 0.68, 0.2684, 0.9007], ["O", 0.4267, 0.9971, 0.6858], ["O", 0.3835, 0.7187, 0.6825], ["Zr", 0.1249, 0.0826, 0.2425], ["O", 0.5969, 0.7966, 0.5371], ["O", 0.7812, 0.5092, 0.0805], ["Zr", 0.1137, 0.8954, 0.9342], ["O", 0.0662, 0.0008, 0.0764], ["O", 0.7505, 0.3708, 0.565], ["O", 0.9694, 0.7759, 0.9688], ["O", 0.9969, 0.5645, 0.6953], ["O", 0.8515, 0.7441, 0.6878], ["O", 0.8684, 0.0013, 0.9017], ["O", 0.5208, 0.4863, 0.6124], ["Hf", 0.3155, 0.7088, 0.8621], ["O", 0.1131, 0.5952, 0.0889], ["O", 0.7895, 0.8931, 0.3805], ["Zr", 0.4516, 0.2751, 0.2379], ["O", 0.3221, 0.3122, 0.1197], ["O", 0.9319, 0.0325, 0.2561], ["Zr", 0.4047, 0.4111, 0.9713], ["O", 0.57, 0.6526, 0.1718], ["O", 0.1325, 0.9272, 0.3451], ["Zr", 0.2614, 0.6753, 0.1628], ["O", 0.3823, 0.9452, 0.4546]]}, "structure_after_r2scan": {"lattice_angstrom": [[11.121, -0.081, -0.09], [-0.081, 11.034, -0.135], [-0.09, -0.135, 11.069]], "sites_fractional": [["Hf", 0.9695, 0.1017, 0.7686], ["O", 0.0145, 0.4541, 0.2547], ["O", 0.5317, 0.3742, 0.104], ["O", 0.552, 0.507, 0.8952], ["Hf", 0.9664, 0.852, 0.3238], ["Zr", 0.8168, 0.3542, 0.955], ["Zr", 0.5332, 0.7336, 0.365], ["Zr", 0.1488, 0.2687, 0.5551], ["O", 0.5544, 0.106, 0.2079], ["O", 0.5278, 0.3715, 0.3347], ["O", 0.5066, 0.773, 0.8824], ["Zr", 0.0418, 0.7486, 0.6545], ["O", 0.5816, 0.8922, 0.2868], ["O", 0.774, 0.4402, 0.7844], ["O", 0.9089, 0.7232, 0.2121], ["Zr", 0.9057, 0.4192, 0.6524], ["Zr", 0.2494, 0.8046, 0.4446], ["O", 0.0046, 0.4067, 0.4833], ["Hf", 0.4244, 0.9853, 0.2849], ["O", 0.3743, 0.6062, 0.0204], ["O", 0.2782, 0.8956, 0.8349], ["O", 0.7707, 0.4114, 0.316], ["O", 0.6851, 0.8933, 0.7488], ["O", 0.305, 0.1779, 0.6091], ["O", 0.0876, 0.366, 0.71], ["Hf", 0.1295, 0.5223, 0.3943], ["O", 0.8264, 0.2574, 0.1309], ["O", 0.0513, 0.2372, 0.1577], ["Zr", 0.7735, 0.8685, 0.5617], ["Hf", 0.6167, 0.434, 0.4769], ["Hf", 0.5195, 0.8474, 0.7033], ["O", 0.7945, 0.1731, 0.3846], ["O", 0.1399, 0.6985, 0.3198], ["O", 0.2389, 0.7954, 0.0314], ["Hf", 0.9187, 0.6355, 0.0577], ["Hf", 0.6452, 0.4794, 0.2105], ["O", 0.937, 0.2228, 0.9183], ["Zr", 0.593, 0.363, 0.7737], ["O", 0.1717, 0.647, 0.5427], ["O", 0.5833, 0.2495, 0.6057], ["Hf", 0.1124, 0.5091, 0.829], ["O", 0.1374, 0.0745, 0.8492], ["O", 0.421, 0.157, 0.3841], ["O", 0.6343, 0.0323, 0.5209], ["O", 0.7528, 0.7135, 0.9592], ["Zr", 0.9137, 0.3054, 0.2978], ["Zr", 0.9105, 0.0989, 0.0635], ["O", 0.3867, 0.664, 0.4492], ["O", 0.3611, 0.802, 0.2657], ["O", 0.4335, 0.3072, 0.8353], ["O", 0.6362, 0.5861, 0.388], ["O", 0.0994, 0.2129, 0.3847], ["Zr", 0.1405, 0.3987, 0.121], ["O", 0.1876, 0.8796, 0.5994], ["O", 0.2022, 0.4097, 0.9508], ["Zr", 0.7554, 0.1704, 0.559], ["Hf", 0.5875, 0.6549, 0.9913], ["O", 0.8855, 0.2382, 0.6795], ["O", 0.7638, 0.9988, 0.1068], ["O", 0.8492, 0.0227, 0.6286], ["O", 0.9614, 0.7977, 0.4941], ["O", 0.2443, 0.4985, 0.2501], ["O", 0.9658, 0.4793, 0.9432], ["O", 0.2998, 0.5342, 0.7839], ["O", 0.2517, 0.4264, 0.5009], ["O", 0.1441, 0.6971, 0.8198], ["Zr", 0.8319, 0.837, 0.8485], ["O", 0.3046, 0.0834, 0.1937], ["Hf", 0.466, 0.1109, 0.5496], ["Hf", 0.2385, 0.0239, 0.705], ["O", 0.0892, 0.1118, 0.6277], ["Zr", 0.7199, 0.0262, 0.2705], ["O", 0.0135, 0.8956, 0.7681], ["Zr", 0.3466, 0.5585, 0.6052], ["O", 0.6762, 0.2605, 0.8879], ["O", 0.4327, 0.0013, 0.6933], ["O", 0.3832, 0.7253, 0.6864], ["Zr", 0.1302, 0.0867, 0.2474], ["O", 0.5988, 0.7876, 0.5418], ["O", 0.7618, 0.5082, 0.0738], ["Zr", 0.1193, 0.9001, 0.9338], ["O", 0.0758, 0.0065, 0.0771], ["O", 0.765, 0.3711, 0.5435], ["O", 0.9721, 0.7789, 0.9669], ["O", 0.9907, 0.5746, 0.699], ["O", 0.8503, 0.7533, 0.6841], ["O", 0.877, 0.0074, 0.9009], ["O", 0.5149, 0.4856, 0.6153], ["Hf", 0.322, 0.7176, 0.8693], ["O", 0.1033, 0.5952, 0.0833], ["O", 0.7944, 0.8931, 0.378], ["Zr", 0.4436, 0.2495, 0.219], ["O", 0.3086, 0.3139, 0.1151], ["O", 0.9416, 0.0311, 0.2572], ["Zr", 0.3903, 0.4124, 0.9685], ["O", 0.5714, 0.6466, 0.1755], ["O", 0.1428, 0.9308, 0.3444], ["Zr", 0.2524, 0.6742, 0.1622], ["O", 0.3919, 0.9378, 0.4585]]}, "run_times": ["r²SCAN and HSE06 on the channel's crystal in our DFT code (8 atoms): 26 s on 16 vCPUs (Intel Xeon).", "melt, quench and vibrations of the glass with PET-MAD, 6 runs (99 atoms): 1,718 to 1,877 s each on 4 vCPUs (AMD EPYC).", "r²SCAN relaxation of the glass in our DFT code, 6 runs (99 atoms): 141 to 843 s each on 16 vCPUs (AMD EPYC, Intel Xeon).", "levels of the glass in our DFT code, once with HSE06 and twice with dielectric-dependent PBE0, 6 runs (99 atoms): 269 to 452 s each on 16 vCPUs (AMD EPYC).", "melt and quench of the insulator on the channel with PET-MAD, 10 runs (209 atoms): 572 to 1,321 s each on 16 vCPUs (AMD EPYC, Intel Xeon).", "r²SCAN relaxation of the stack in our DFT code, 10 runs (209 atoms): 107 to 210 s each on 16 vCPUs (AMD EPYC, Intel Xeon)."]}